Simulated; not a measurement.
{"formula": "Tl3AsSe3", "space_group": "R3m", "property": "the band gap in LAK, TASK, mTASK or HLE17, semilocal stand-ins for a hybrid", "method": {"name": "a meta-GGA made for gaps, starting from the crystal as relaxed in r²SCAN+rVV10", "program": "VASP 6.6.1", "settings": {"functional": "HLE17"}, "run_in": "HLE17", "in_general": "Each meta-GGA is self-consistent on the ground state's structure and magnetic order, without spin–orbit coupling. In our tests against measured gaps, mean errors for s–p semiconductors and wide-gap insulators were: TASK +0.1 and −0.5 eV, mTASK +0.4 and +0.5, LAK −0.2 and −2.4, HLE17 −0.3 and −1.7, and r²SCAN −0.6 and −2.5. All were low for oxides with empty d shells, and TASK averaged −0.7 in oxides and fluorides. VASP gives the levels, and our own scripts find the band edges. Any check in GPAW calls Libxc through a wrapper of our own for LAK and HLE17, and makes some of its PAW files afresh.", "caveats": ["HLE17's authors scaled its exchange and correlation empirically, partly to match semiconductors' measured band gaps, and this crystal may have been among those used."]}, "values": {"band_gap_in_HLE17_in_eV": 1.21, "excess_of_the_least_direct_gap_over_the_band_gap_in_HLE17_in_eV": 0}, "structure": {"cell": {"a": 9.901, "c": 7.114}, "sites": [["Tl", "9b", 0.1288, 0.8712, 0], ["As", "3a", 0, 0, 0.5906], ["Se", "9b", 0.1257, 0.8743, 0.4428]], "relaxed_in": "r²SCAN+rVV10", "starting_structure": "a calculated one from the Materials Project"}, "notes_on_the_results": {"notes": ["Band gap in HLE17, by VASP, on the structure that r²SCAN+rVV10 gave: 1.21 eV, direct, at the zone-boundary point k = (0, 1, 0.5). Here k is in the reciprocal axes of the conventional cell.", "Band gap in r²SCAN+rVV10 itself, by our DFT code in the ground state: 0.74 eV, direct, at the zone-boundary point k = (0, 1, 0.5)."]}, "run_times": {"this_calculation": ["VASP, HLE17 ground state and band-edge search (7 atoms, 100 k-points): 2.2 min on 16 vCPUs (AMD EPYC)."]}}